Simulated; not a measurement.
{"formula": "TaMoCo4", "space_group": "F-43m", "property": "magnetic ordering temperature, exchange couplings and magnons", "method": {"name": "r²SCAN linear response, with a classical Monte Carlo", "program": "The DFT code and UppASD 6.0.2"}, "notes": ["The spins are turned slightly, with all the electrons free to relax, and the energy is mapped on E = −Σ J e·e over pairs of unit vectors, so a positive J favours parallel spins.", "The Curie–Weiss temperature is much rougher than an ordering temperature, and can have the wrong sign where couplings compete.", "A coupling's neighbours are the number of such pairs that an atom of its first site has, on average.", "The values leave out spin–orbit coupling.", "The remaining notes are on the crystal's structure and ground state.", "r²SCAN puts the magnetic metals Cr, Fe and Co too low in energy beside many of their compounds, so one that has been made can seem unstable, most of all where that element is among its competing phases.", "r²SCAN can give a metal moments that are too large, or that the real one lacks, and can choose the wrong order."], "caution": "Some of these results are doubtful; see the notes after them.", "structure": {"cell": {"a": 6.717}, "sites": [["Ta", "4a", 0, 0, 0], ["Mo", "4c", 0.25, 0.25, 0.25], ["Co", "16e", 0.6252, 0.6252, 0.6252]], "relaxed_in": "r²SCAN", "starting_structure": "a calculated one from the Alexandria database"}, "values": {"curie_temperature_K": 1240, "mean_field_temperature_K": 1600, "curie_weiss_temperature_K": 1600, "model_keeps_the_order": true, "magnon_bandwidth_meV": 611, "spin_wave_stiffness_meV_Å2": 629, "exchange_stiffness_pJ_per_m": 25, "mean_spins_with_what_they_induce_μB": {"Co": 1.89}, "chief_couplings": [{"pair": "Co–Co", "distance_Å": 2.37, "neighbours": 6, "J_meV": 55.0}, {"pair": "Co–Co", "distance_Å": 4.11, "neighbours": 12, "J_meV": 4.5}, {"pair": "Co–Co", "distance_Å": 4.75, "neighbours": 6, "J_meV": -9.0}, {"pair": "Co–Co", "distance_Å": 4.75, "neighbours": 6, "J_meV": 6.5}, {"pair": "Co–Co", "distance_Å": 5.31, "neighbours": 6, "J_meV": 1.8}, {"pair": "Co–Co", "distance_Å": 5.31, "neighbours": 6, "J_meV": 0.4}, {"pair": "Co–Co", "distance_Å": 6.28, "neighbours": 24, "J_meV": 0.8}, {"pair": "Co–Co", "distance_Å": 7.12, "neighbours": 9, "J_meV": 1.9}, {"pair": "Co–Co", "distance_Å": 7.12, "neighbours": 3, "J_meV": 1.1}, {"pair": "Co–Co", "distance_Å": 7.12, "neighbours": 6, "J_meV": 0.3}]}, "ground_state": {"method": "r²SCAN", "program": "dft", "energy_above_hull_meV_per_atom": 47, "magnetic_order": "ferromagnetic"}, "notes_on_the_results": {"notes": ["In this calculation it is a metal. The moment on Mo (0.82 μB) counts as induced, and not as a spin. Induced moments are by Hirshfeld's partitioning.", "All of one atom's couplings add up to: Co +414 meV. The model fades them out between 12 and 24 Å, and each sum is of the faded ones, though the chief couplings are given whole.", "In the model this order is stable against every small turn, so no spiral, canting or other order lies lower.", "The magnons are from linear spin-wave theory without anisotropy. The higher magnons would be broadened by the electrons' spin flips.", "The response is on a k-mesh of 1,331 points, with a smearing of 0.1 eV.", "A metal's distant couplings converge slowly. In our test on 142 metals of up to 16 atoms, by the force theorem, a k-mesh 1.5 times as fine, with the couplings faded out by 36 Å, changed the mean-field temperature by a median 1%. It changed those stiffnesses and magnon speeds that we would give as values by a median 3%, and one in ten by over 14%, and it reversed the order's stability against small turns in 9 of the metals."]}, "run_times": {"this_property": ["r²SCAN single point (6 atoms, 6×6×6 k-mesh, spin-polarised, light settings): 12 s on 4 vCPUs (Intel Xeon).", "r²SCAN single point with exchange couplings (6 atoms, 11×11×11 k-mesh, spin-polarised): 7.8 min on 8 vCPUs (Intel Xeon).", "UppASD, classical Heisenberg Monte Carlo temperature scan with the model's ground state and spin waves (4 spins and 6,080 couplings per cell, supercells of some thousands of spins): 11 min on 4 vCPUs (AMD EPYC).", "Together these used 1.8 vCPU-hours."]}}